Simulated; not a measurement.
{"formula": "LiCrHfSe4", "space_group": "P2/m", "property": "relaxed structure and formation energy", "method": {"name": "r²SCAN", "program": "dft", "known_error": "On compounds other than oxides and halides in our tests, it missed measured formation enthalpies by 0.06 eV per atom and volumes by 1.6% on average. Its competing phases and elements may have used any of our builds. Put on one zero, their energies agreed within 0.13 meV per atom in nine of ten, but about one magnetic run in fifty ended in another state."}, "notes": ["A learned potential took the relaxation's first steps, and DFT finished it. No distortion of lower symmetry was looked for, except any that an order of spins or orbitals brings, so the crystal may be unstable against one.", "The values with spin–orbit coupling rest on a further run, with no atom moved and the spins started along c. All the others leave it out.", "The hull is built from a list of measured and predicted phases of these elements, in the same method. Most of those were relaxed by a learned potential and then loosely by DFT, which in a few left the potential's cell as it was.", "In our tests the cohesive energies of 22 transition metals missed by 0.4 eV per atom on average, and a compound carries its elements' errors in proportion.", "A label such as Se1 counts that element's sites, in the structure's order.", "Our list of phases has no other structure of this formula, so none was compared.", "Its gap is called direct or indirect in the zone of the magnetic cell, which is twice as large as the crystal's primitive cell and folds its bands.", "With spin–orbit coupling a gap in r²SCAN is usually too narrow, so it needn't be nearer the real one than the gap without.", "r²SCAN can choose the wrong magnetic order, or give one to a crystal that really has none."], "caution": "Some of these results are doubtful; see the notes after them.", "structure": {"cell": {"a": 6.419, "b": 3.734, "c": 6.477, "beta": 89.95}, "sites": [["Li", "1a", 0, 0, 0], ["Cr", "1c", 0, 0, 0.5], ["Hf", "1h", 0.5, 0.5, 0.5], ["Se", "2m", 0.3262, 0, 0.2649], ["Se", "2n", 0.1551, 0.5, 0.7277]], "relaxed_in": "r²SCAN", "before_relaxation": {"source": "a calculated one, made by putting other elements into a structure from the Materials Project or the Crystallography Open Database and relaxing it with the learned potential PET-OMat", "space_group": "P2/m", "cell": {"a": 6.393, "b": 3.734, "c": 6.541, "beta": 90.22}, "sites": [["Li", "1a", 0, 0, 0], ["Cr", "1c", 0, 0, 0.5], ["Hf", "1h", 0.5, 0.5, 0.5], ["Se", "2m", 0.3251, 0, 0.264], ["Se", "2n", 0.1547, 0.5, 0.7269]]}}, "values": {"formation_energy_eV_per_atom": -1.3, "energy_above_hull_meV_per_atom": 5, "cohesive_energy_eV_per_atom": 4.38, "band_gap_eV": 1.04, "gap_is_direct": false, "least_direct_gap_eV": 1.12, "density_g_per_cm3": 5.92, "volume_Å3_per_atom": 22.18, "magnetic_order": "antiferromagnetic", "kind_of_order_is_decided_in_this_method": true, "net_moment_μB_per_formula_unit": 0.0, "formation_energy_with_spin_orbit_eV_per_atom": -1.298, "band_gap_with_spin_orbit_eV": 0.91, "dimensions_of_bonding": 3, "is_polar": false, "nearest_neighbours_Å": {"Cr–Se": 2.58, "Hf–Se": 2.66, "Li–Se": 2.71}, "neighbours": {"Li": "6 Se (2 at 2.71 and 4 at 2.75 Å) [LiSe₆ octahedron, angles 83 to 97°]", "Cr": "6 Se (4 at 2.58 and 2 at 2.59 Å) [CrSe₆ octahedron]", "Hf": "6 Se at 2.66 Å [HfSe₆ octahedron]", "Se1": "1 Cr at 2.59 Å, 2 Hf at 2.66 Å and 1 Li at 2.71 Å", "Se2": "2 Cr at 2.58 Å, 1 Hf at 2.66 Å and 2 Li at 2.75 Å"}, "shortest_distances_of_other_pairs_Å": {"Li–Cr": 3.24, "Cr–Hf": 3.71, "Li–Li": 3.73, "Cr–Cr": 3.73, "Hf–Hf": 3.73}, "lowest_mixture_of_other_formulas": [{"formula": "LiCrSe2", "space_group": "P-3m1", "share_of_atoms": 0.571, "formation_energy_eV_per_atom": -1.118, "structure_is_by_analogy": true}, {"formula": "HfSe2", "space_group": "P-3m1", "share_of_atoms": 0.429, "formation_energy_eV_per_atom": -1.554, "structure_is_from": "the Materials Project"}], "energy_above_that_mixture_meV_per_atom": 5}, "notes_on_the_results": {"notes": ["Through its 6 Se, Li shares faces with 2 Cr, edges with 2 Li, and corners with 4 Cr and 8 Hf. Through its 6 Se, Cr shares faces with 2 Li, edges with 2 Cr and 4 Hf, and corners with 4 Li. Through its 6 Se, Hf shares edges with 4 Cr and 2 Hf, and corners with 8 Li.", "The formation energy is relative to bcc Li, antiferromagnetic bcc Cr, hcp Hf and trigonal Se.", "Without a U, the gap in r²SCAN of a compound with moments on an open d shell can be several times too narrow."]}, "run_times": {"relaxation_and_ground_state": ["r²SCAN single point, 5 runs (7 atoms): from 13 s (128 k-points, light settings) to 41 s (256 k-points, spin-polarised) on 4 vCPUs (Intel Xeon), summing to 2.1 min.", "r²SCAN single point, 10 runs (spin-polarised): from 9 s (14 atoms, 64 k-points, light settings) to 36 s (28 atoms, 32 k-points, light settings) on 16 vCPUs, summing to 2.8 min.", "r²SCAN relaxation (7 atoms, 128 k-points, spin-polarised, 6 steps): 9 s on 16 vCPUs (AMD EPYC).", "r²SCAN single point with band energies, 2 runs (14 atoms, 112 k-points, spin-polarised): 35 s (bands at 47 k-points) and 62 s (bands at 81 k-points) on 16 vCPUs (Intel Xeon).", "r²SCAN single point with band energies (14 atoms, 24 k-points, bands at 12 k-points, spin-polarised): 40 s on 4 vCPUs (Intel Xeon).", "r²SCAN+SOC single point with band energies, 2 runs (14 atoms, 24 k-points): 17 s (bands at 12 k-points) and 30 s (with a search for the band edges over many further k-points) on 16 vCPUs.", "Together these used 97 vCPU-minutes."]}}